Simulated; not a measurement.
{"formula": "AgCoO2", "space_group": "P6_3/mmc", "property": "point defect", "of": {"defect": "interstitial Ag"}, "method": {"name": "HSE06 supercell at one k-point, with the atoms held where r²SCAN left them after a search in PBEsol, and corrected for its size", "program": "VASP 6.6.1, with our DFT code for the band gap and the permittivities, and pydefect 0.10.1 for the correction"}, "notes": ["Charges from +3 to −1 were calculated, in a supercell of 144 atoms whose images lie 8.6 Å apart. There, at one mean-value k-point, away from Γ, VASP relaxed twelve defect structures with PBEsol, and then, with r²SCAN, the best at each charge that the defect held. A relaxation stops, often at its first step in the second functional, once it is predicted to gain under 4 meV more in the first or 8 meV in the second, and that gain is counted. One that runs out of steps may have up to 50 meV left. The size correction (after Kumagai and Oba) uses a static permittivity of 11.2 to 13.1 by axis.", "Where Ag has a partly filled d or f shell, its levels are less sure, since its structures and spins come from semilocal functionals, and a hybrid too can misplace such a shell. This method has missed carriers that trap themselves on low-spin Co in its oxides, so it may miss one on Co here, and a level near a band edge may in truth be deeper.", "Each charge's spin was chosen at a k-point that splits degenerate levels, and in PBEsol unless another came close there, so a higher one may be the true one. Only its likeliest places were calculated, so a lower one may have been missed. Only the nearest neighbours are listed, so longer bonds may be left out. The host's Co may turn high-spin beside a defect, which wasn't sought, so lower states may have been missed.", "HSE06 may make the gap of a non-magnetic compound of Co far too wide, as it does pyrite's by over 1 eV, so levels may lie nearer one edge or both than is given.", "The remaining notes are on the crystal's structure and ground state.", "r²SCAN puts Cu's and Ag's filled d levels too high, so such a compound's gap is typically 0.8 to 1.5 eV too narrow, and can close."], "caution": "Some of these results are doubtful; see the notes after them.", "values": {"host_band_gap_eV": 2.76, "stable_charges": [1, 0], "further_charges_may_be_stable": true, "transition_levels": [{"charges": "+1/0", "above_valence_band_eV": 1.58, "below_conduction_band_eV": 1.18}]}, "structure": {"cell": {"a": 2.859, "c": 24.565}, "sites": [["Ag", "2a", 0, 0, 0], ["Ag", "2c", "1/3", "2/3", 0.25], ["Co", "4f", "1/3", "2/3", 0.625], ["O", "4e", 0, 0, 0.0861], ["O", "4f", "1/3", "2/3", 0.1639]], "relaxed_in": "r²SCAN", "starting_structure": "a calculated one from the Materials Project"}, "ground_state": {"method": "r²SCAN", "program": "our DFT code", "energy_above_hull_meV_per_atom": 0, "magnetic_order": "none"}, "notes_on_the_results": {"notes": ["VASP then ran HSE06 on three of the defect's structures and on the perfect cell, with the atoms held. Those are the states that were stable in r²SCAN or might become so, with any other spin that lay lowest in PBEsol but that neither of the two could hold, and the hybrid hasn't tested any other charge. The valence-band top is the perfect cell's highest level, moved by r²SCAN's step from its k-point to the true top, and the gap of 2.8 eV is HSE06's by our DFT code.", "A carrier is widely spread in the hybrid. In so small a cell its exchange with itself and the size correction then make its level too deep, so that isn't settled.", "A charge of −1 isn't counted, since its last carriers are probably the band's own, which only so small a cell holds near the defect.", "As the Fermi level rises through the gap, the defect's charge seems to go from +1 to 0, then −1. (+1/0) lies 1.58 eV above the valence-band top and 1.18 eV below the conduction-band bottom. (0/−1) isn't settled, and came out 2.42 eV above the valence-band top and 0.33 eV below the conduction-band bottom.", "Counting from the valence-band top, the study from r²SCAN's energies, in the same gap, has (+1/0) at 1.86 eV. Not all of that study's levels are settled.", "At a charge of +1, it has 3 O at 2.11 to 2.16 Å and 3 Ag at 2.42 Å. At a charge of 0, with one unpaired electron and 49% of the atoms' spin on three Ag and two O, it has 2 O at 2.08 Å and 2 Ag at 2.40 Å, and 2 Ag atoms have moved 0.7 Å away from it. At a charge of −1, with two unpaired electrons and 31% of the atoms' spin on three Ag, it has 2 O at 2.11 Å and 2 Ag at 2.39 to 2.42 Å, and 2 Ag atoms have moved 0.7 to 0.8 Å away from it.", "At a charge of −1 a carrier has a wide orbital, which in so small a cell gains up to 0.08 eV too much by exchange with itself, so it may be bound that much less."], "on_the_method": {"known_error": "This sort of defect wasn't checked systematically, but donors' levels deeper than 0.1 eV were 0.3 eV from measured ones on average, and anion vacancies' 0.5 eV."}}, "run_times": {"this_property": ["Our DFT code, r²SCAN single point (16 atoms, 64 k-points): 5 s on 4 vCPUs (AMD EPYC).", "Our DFT code, HSE06 single point with band energies (16 atoms, 200 k-points, bands at 4 k-points): 2.2 min on 16 vCPUs (Intel Xeon).", "Our DFT code, r²SCAN single point with band energies (16 atoms, 200 k-points, bands at 4 k-points): 9 s on 4 vCPUs (AMD EPYC).", "Our DFT code, r²SCAN DFPT Γ-point phonons, permittivity and Born charges with their ground state (16 atoms, 242 k-points, further k-points of its own for the field's response): 3.3 min on 16 vCPUs (Intel Xeon).", "pydefect, finite-size charge corrections, 14 runs: 2 to 3 s each on 4 vCPUs, summing to 30 s.", "Its runs, timed or not, include those on the perfect crystal, and the semilocal search for the defect's structures."]}}